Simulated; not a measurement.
{"material": "Cmcm SrSn(010) on P6₃/mmc PtSb(10-10)", "family": "joints between two conductors", "design": {"substrate": "PtSb", "film": "SrSn", "fit": 1}, "method": "One abrupt interface between two stoichiometric slabs in vacuum, at 0 K, with the film strained to the substrate. Indices are on the axes of each space group's standard setting. Each crystal was relaxed beforehand in r²SCAN+rVV10 in VASP. The learned potential PET-MAD ranked its faces and endings, and with D3 chose the arrangement, and but for magnetic metals and some other magnets set the film's thinning and inner displacements and each slab's far face, which DFT holds as they are. r²SCAN+rVV10 in our DFT code (PAW, 480 eV, dipole correction) relaxed up to 6 Å on each side of the interface, and the same atoms of each slab alone, for up to three pairs of endings. The values are those of the pair with the highest work of separation less the cost of its two cuts, which is the potential's less what the bare slabs gain in DFT.", "check_against_measurements": {"summary": "The works were compared with published values for 30 pairs. The 6 pairs of solid elements, whose values rest on estimated surface energies, were 0.27 J/m² off (root mean square), but the 24 of a metal on a carbide, nitride or boride, mostly measured as liquid drops and then raised by 28% (the median by which the solid metals' calculated surface energies exceed their liquids' measured surface tensions), were 1.3 J/m² too high on average, and their differences hardly beat predicting none (1.15 against 1.26 J/m²). The work functions of 41 faces, nearly all of elements, were 0.31 eV off, and 0.11 eV too low on average. Works between other compounds, and the distance, are unchecked. About a fifth of the library was added after this comparison: most of its magnets, ordered alloys and semimetals, every crystal of over 24 atoms, and those with Pr, Nd or a noble gas.", "properties": {"work of separation": {"bar": "missed, with an error in a change of 1.18 J/m², against a bar of 0.45 and 1.44 for predicting no change", "least_change_taken_as_resolved": "1.45 J/m²"}, "contact potential": {"bar": "missed, with an error in a change of 0.41 eV, against a bar of 0.30 and 0.82 for predicting no change", "least_change_taken_as_resolved": "0.45 eV"}}}, "warnings": ["Nothing tests how far the two crystals would react in time, or whether this interface could be grown. Other faces, endings or oxygen contents can give very different values."], "substrate": {"formula": "PtSb", "space_group": "P6_3/mmc", "lattice_lengths_A": [4.16, 4.16, 5.52], "face": "(10-10)", "cells_in_the_ending": 1, "outer_planes_before_relaxing": "Sb, Pt₂ at 1.2 Å, Sb at 2.4 Å", "on_the_relaxed_bare_face": "each element's outermost atom lies at a depth of 0.0 Å for Sb and 1.2 Å for Pt", "bare_work_function_eV": 4.65}, "film": {"formula": "SrSn", "space_group": "Cmcm", "lattice_lengths_A": [5.071, 12.067, 4.5], "face": "(010)", "cells_in_the_ending": 1, "outer_planes_before_relaxing": "Sr, Sn at 0.7 Å, Sn at 2.6 Å", "on_the_relaxed_bare_face": "each element's outermost atom lies at a depth of 0.0 Å for Sr and 0.6 Å for Sn", "note": "The lattice lengths are the unstrained crystal's, and the bare levels the strained film's.", "bare_work_function_eV": 2.09}, "fit": "6 cells of SrSn(010) on 6 of PtSb(10-10), with [201] along [0001], in 137.8 Å² and 144 atoms; the film is strained by +1.2% and −0.5% in the plane and +0.0% along its normal", "values": {"work_of_separation_J_per_m2": 1.07, "shortest_distance_across_A": 3.05, "contact_potential_eV": -2.55}, "standard_errors": {}, "definitions": {"work_of_separation_J_per_m2": "The energy to part the interface into two relaxed slabs, with the film still strained.", "shortest_distance_across_A": "The shortest distance between an atom of the substrate and one of the film.", "contact_potential_eV": "The film's work function less the substrate's, on the bare faces that join."}, "search": ["the learned potential PET-MAD, with D3's dispersion, relaxed 32 placings, and has a work of separation of 1.08 J/m² for this one", "PtSb ends, before relaxing and in one cell of its face, in Sb, Pt₂ at 1.2 Å, Sb at 2.4 Å", "SrSn ends, before relaxing and in one cell of its face, in Sr, Sn at 0.7 Å, Sn at 2.6 Å"], "other_endings": [], "bonding": "shortest distance across 3.05 Å (Sr–Sb, the film's atom first); contacts within 1.17 times their covalent radii and 0.7 Å of both atoms' shortest: Sr–Sb 9.4 per nm² at 3.05–3.84 Å, Sn–Sb 0.7 per nm² at 3.24 Å, Sr–Pt 7.3 per nm² at 3.31–3.78 Å", "structure": {"cell_A": [[0.0, 11.041, 0.0], [-12.48, -5.52, 0.0], [0.0, 0.0, 38.4]], "symbols": "Sb Pt Pt Sb Sb Pt Pt Sb Sb Pt Pt Sb Sb Pt Pt Sb Sb Pt Pt Sb Sb Pt Pt Sb Sb Pt Pt Sb Sb Pt Pt Sb Sb Pt Pt Sb Sb Pt Pt Sb Sb Pt Pt Sb Sb Pt Pt Sb Sb Pt Pt Sb Sb Pt Pt Sb Sb Pt Pt Sb Sb Pt Pt Sb Sb Pt Pt Sb Sb Pt Pt Sb Sb Pt Pt Sb Sb Pt Pt Sb Sb Pt Pt Sb Sb Pt Pt Sb Sb Pt Pt Sb Sb Pt Pt Sb Sr Sn Sn Sr Sr Sn Sn Sr Sr Sn Sn Sr Sr Sn Sn Sr Sr Sn Sn Sr Sr Sn Sn Sr Sr Sn Sn Sr Sr Sn Sn Sr Sr Sn Sn Sr Sr Sn Sn Sr Sr Sn Sn Sr Sr Sn Sn Sr", "substrate_atoms": 96, "positions_from_the_learned_potential_A": [[-8.32, 1.38, 6.96], [-6.25, 0.01, 8.17], [-6.24, 2.75, 8.17], [-4.16, 4.14, 9.21], [-6.24, 1.38, 10.49], [-4.16, -0.0, 11.66], [-4.16, 2.76, 11.66], [-6.24, 4.14, 12.84], [-8.32, 1.38, 14.04], [-6.26, 0.01, 15.22], [-6.24, 2.76, 15.25], [-4.15, 4.16, 16.41], [-6.32, 1.4, 17.67], [-8.39, -0.04, 18.76], [-8.44, 2.72, 18.8], [-6.28, 4.18, 19.84], [-8.32, 6.9, 6.96], [-6.25, 5.53, 8.17], [-6.24, 8.27, 8.17], [-4.16, -1.38, 9.21], [-6.24, 6.9, 10.49], [-4.16, 5.52, 11.66], [-4.16, 8.28, 11.66], [-6.24, -1.38, 12.84], [-8.32, 6.9, 14.04], [-6.24, 5.52, 15.24], [-6.23, 8.28, 15.22], [-4.15, -1.36, 16.33], [-6.16, 6.88, 17.67], [-8.31, 5.49, 18.73], [-8.25, -2.82, 18.72], [-6.16, -1.37, 19.66], [-4.16, 1.38, 6.96], [-2.09, 0.01, 8.17], [-2.08, 2.75, 8.17], [-0.0, 4.14, 9.21], [-2.08, 1.38, 10.49], [-0.0, 11.04, 11.66], [-0.0, 2.76, 11.66], [-2.08, 4.14, 12.84], [-4.16, 1.38, 14.04], [-2.07, 0.02, 15.21], [-2.08, 2.78, 15.21], [-12.47, -1.38, 16.43], [-2.08, 1.46, 17.63], [-4.17, 0.08, 18.61], [-4.22, 2.8, 18.75], [-2.01, 4.1, 20.02], [-4.16, 6.9, 6.96], [-2.09, 5.53, 8.17], [-2.08, 8.27, 8.17], [-0.0, 9.66, 9.21], [-2.08, 6.9, 10.49], [-0.0, 5.52, 11.66], [-0.0, 8.28, 11.66], [-2.08, 9.66, 12.84], [-4.16, 6.9, 14.04], [-2.06, 5.54, 15.27], [-2.07, 8.29, 15.22], [-0.01, 9.65, 16.4], [-2.02, 6.91, 17.66], [-4.07, 5.56, 18.85], [-4.05, 8.32, 18.68], [-2.12, 9.94, 19.93], [-12.48, -4.14, 6.96], [-10.41, 5.53, 8.17], [-10.4, -2.77, 8.17], [-8.32, -1.38, 9.21], [-10.4, -4.14, 10.49], [-8.32, 5.52, 11.66], [-8.32, -2.76, 11.66], [-10.4, -1.38, 12.84], [-12.48, -4.14, 14.04], [-10.4, 5.51, 15.2], [-10.4, -2.77, 15.24], [-8.32, -1.39, 16.39], [-10.39, -4.17, 17.63], [-0.03, 0.03, 18.72], [-12.43, -2.77, 18.81], [-10.29, -1.71, 20.04], [-12.48, 1.38, 6.96], [-10.41, 0.01, 8.17], [-10.4, 2.75, 8.17], [-8.32, 4.14, 9.21], [-10.4, 1.38, 10.49], [-8.32, -0.0, 11.66], [-8.32, 2.76, 11.66], [-10.4, 4.14, 12.84], [-12.48, 1.38, 14.04], [-10.41, -0.01, 15.23], [-10.42, 2.74, 15.27], [-8.34, 4.12, 16.4], [-10.46, 1.32, 17.67], [-0.0, 5.52, 18.87], [-0.03, 8.26, 18.83], [-10.54, 4.2, 19.95], [-11.78, 3.71, 31.44], [-0.35, 1.41, 30.93], [-0.35, 6.93, 28.99], [-1.38, 10.15, 28.28], [-0.33, 6.95, 25.41], [-1.38, 10.19, 24.87], [-11.87, 3.72, 23.01], [-0.31, 1.37, 21.75], [-5.54, 6.47, 31.44], [-6.58, -1.35, 30.93], [-6.59, 4.17, 28.99], [-7.62, 7.39, 28.28], [-6.58, 4.16, 25.55], [-7.64, 7.4, 24.98], [-5.53, 6.47, 23.15], [-6.71, -1.33, 22.65], [-3.46, 0.03, 31.44], [-4.5, 3.25, 30.93], [-4.51, 8.77, 28.99], [-5.54, 0.95, 28.28], [-4.4, 8.75, 25.53], [-5.54, 0.96, 24.94], [-3.43, -0.1, 22.96], [-4.42, 3.07, 22.16], [-1.38, 4.63, 31.44], [-2.42, 7.85, 30.93], [-2.43, 2.33, 28.99], [-3.46, 5.55, 28.28], [-2.41, 2.28, 25.5], [-3.44, 5.46, 24.88], [-1.27, 4.66, 23.04], [-2.66, 7.27, 21.53], [-9.7, -2.73, 31.44], [-10.74, 0.49, 30.93], [-10.75, 6.01, 28.99], [-11.78, -1.81, 28.28], [-10.77, 6.02, 25.49], [-11.8, -1.84, 24.91], [-9.82, -2.74, 23.03], [-10.57, 1.13, 21.44], [-7.62, 1.87, 31.44], [-8.66, 5.09, 30.93], [-8.67, -0.43, 28.99], [-9.7, 2.79, 28.28], [-8.77, -0.35, 25.54], [-9.72, 2.89, 24.83], [-7.61, 1.93, 23.07], [-8.45, 5.26, 22.11]], "relaxed_positions_A": [[-8.32, 1.38, 6.96], [-6.25, 0.01, 8.17], [-6.24, 2.75, 8.17], [-4.16, 4.14, 9.21], [-6.24, 1.38, 10.49], [-4.16, -0.0, 11.66], [-4.16, 2.76, 11.66], [-6.24, 4.14, 12.84], [-8.32, 1.38, 14.04], [-6.25, 0.01, 15.24], [-6.26, 2.76, 15.24], [-4.16, 4.15, 16.41], [-6.33, 1.42, 17.69], [-8.42, -0.04, 18.79], [-8.44, 2.74, 18.78], [-6.29, 4.19, 19.86], [-8.32, 6.9, 6.96], [-6.25, 5.53, 8.17], [-6.24, 8.27, 8.17], [-4.16, -1.38, 9.21], [-6.24, 6.9, 10.49], [-4.16, 5.52, 11.66], [-4.16, 8.28, 11.66], [-6.24, -1.38, 12.84], [-8.32, 6.9, 14.04], [-6.23, 5.53, 15.25], [-6.24, 8.28, 15.22], [-4.15, -1.36, 16.35], [-6.17, 6.88, 17.69], [-8.34, 5.5, 18.75], [-8.24, -2.81, 18.72], [-6.18, -1.36, 19.68], [-4.16, 1.38, 6.96], [-2.09, 0.01, 8.17], [-2.08, 2.75, 8.17], [-0.0, 4.14, 9.21], [-2.08, 1.38, 10.49], [-0.0, 11.04, 11.66], [0.0, 2.76, 11.66], [-2.08, 4.14, 12.84], [-4.16, 1.38, 14.04], [-2.06, 0.02, 15.24], [-2.09, 2.78, 15.21], [-12.46, -1.37, 16.43], [-2.1, 1.47, 17.64], [-4.19, 0.08, 18.64], [-4.22, 2.81, 18.78], [-2.04, 4.11, 20.01], [-4.16, 6.9, 6.96], [-2.09, 5.53, 8.17], [-2.08, 8.27, 8.17], [-0.0, 9.66, 9.21], [-2.08, 6.9, 10.49], [-0.0, 5.52, 11.66], [0.0, 8.28, 11.66], [-2.08, 9.66, 12.84], [-4.16, 6.9, 14.04], [-2.05, 5.54, 15.28], [-2.1, 8.29, 15.22], [-0.02, 9.65, 16.41], [-2.04, 6.91, 17.67], [-4.1, 5.57, 18.84], [-4.07, 8.33, 18.72], [-2.13, 9.96, 19.96], [-12.48, -4.14, 6.96], [-10.41, 5.53, 8.17], [-10.4, -2.77, 8.17], [-8.32, -1.38, 9.21], [-10.4, -4.14, 10.49], [-8.32, 5.52, 11.66], [-8.32, -2.76, 11.66], [-10.4, -1.38, 12.84], [-12.48, -4.14, 14.04], [-10.4, 5.51, 15.2], [-10.41, -2.78, 15.25], [-8.32, -1.38, 16.4], [-10.4, -4.17, 17.64], [-0.04, 0.03, 18.73], [-12.45, -2.76, 18.79], [-10.31, -1.73, 20.05], [-12.48, 1.38, 6.96], [-10.41, 0.01, 8.17], [-10.4, 2.75, 8.17], [-8.32, 4.14, 9.21], [-10.4, 1.38, 10.49], [-8.32, -0.0, 11.66], [-8.32, 2.76, 11.66], [-10.4, 4.14, 12.84], [-12.48, 1.38, 14.04], [-10.38, -0.01, 15.23], [-10.43, 2.74, 15.29], [-8.34, 4.13, 16.4], [-10.47, 1.33, 17.68], [-0.02, 5.52, 18.84], [-0.06, 8.27, 18.83], [-10.53, 4.18, 19.94], [-11.76, 3.7, 31.54], [-0.32, 1.4, 31.03], [-0.32, 6.92, 29.08], [-1.36, 10.14, 28.37], [-0.3, 6.93, 25.47], [-1.36, 10.16, 25.02], [-11.87, 3.74, 23.08], [-0.26, 1.38, 21.79], [-5.52, 6.46, 31.54], [-6.56, -1.36, 31.03], [-6.56, 4.16, 29.08], [-7.6, 7.37, 28.37], [-6.55, 4.14, 25.61], [-7.6, 7.36, 25.05], [-5.51, 6.44, 23.16], [-6.67, -1.35, 22.7], [-3.44, 0.02, 31.54], [-4.48, 3.24, 31.03], [-4.48, 8.76, 29.08], [-5.52, 0.93, 28.37], [-4.39, 8.71, 25.58], [-5.51, 0.93, 25.01], [-3.39, -0.14, 23.06], [-4.41, 3.05, 22.21], [-1.36, 4.62, 31.54], [-2.4, 7.84, 31.03], [-2.4, 2.32, 29.08], [-3.44, 5.53, 28.37], [-2.38, 2.27, 25.56], [-3.41, 5.44, 24.94], [-1.22, 4.61, 23.11], [-2.61, 7.26, 21.57], [-9.68, -2.74, 31.54], [-10.72, 0.48, 31.03], [-10.72, 6.0, 29.08], [-11.76, -1.83, 28.37], [-10.75, 6.01, 25.57], [-11.78, -1.87, 25.06], [-9.75, -2.66, 23.13], [-10.56, 1.12, 21.47], [-7.6, 1.86, 31.54], [-8.64, 5.08, 31.03], [-8.64, -0.45, 29.08], [-9.68, 2.77, 28.37], [-8.74, -0.37, 25.58], [-9.69, 2.88, 24.92], [-7.58, 1.92, 23.12], [-8.49, 5.25, 22.2]], "largest_force_eV_per_A": 0.02}, "run_times": ["structure search with the learned potential PET-MAD and D3 (144 atoms): 267 s on 16 vCPUs (AMD EPYC).", "r²SCAN+rVV10 relaxation of a slab in our DFT code, 2 runs (96 to 144 atoms): 339 to 518 s each on 16 vCPUs (Intel Xeon).", "r²SCAN+rVV10 single point of a slab in our DFT code (144 atoms): 500 s on 60 vCPUs (Intel Xeon).", "r²SCAN+rVV10 single point of a slab in our DFT code (96 atoms): 236 s on 16 vCPUs (AMD EPYC).", "r²SCAN+rVV10 relaxation of a slab in our DFT code (48 atoms): 113 s on 16 vCPUs (AMD EPYC).", "r²SCAN+rVV10 single point of a slab in our DFT code (48 atoms): 150 s on 16 vCPUs (AMD EPYC)."]}